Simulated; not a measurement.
{"formula": "YRhAl", "space_group": "Pnma", "property": "relaxed structure and formation energy", "method": {"name": "r²SCAN", "program": "dft", "known_error": "On alloys and other crystals with few anions or none in our tests, it missed measured formation enthalpies by 0.05 eV per atom and volumes by 1.5% on average. Its competing phases and elements may have used any of our builds. Put on one zero, their energies agreed within 0.13 meV per atom in nine of ten, but about one magnetic run in fifty ended in another state."}, "notes": ["A learned potential took the relaxation's first steps, and DFT finished it. No distortion of lower symmetry was looked for, except any that an order of spins or orbitals brings, so the crystal may be unstable against one.", "The hull is built from a list of measured and predicted phases of these elements, in the same method. Most of those were relaxed by a learned potential and then loosely by DFT, which in a few left the potential's cell as it was.", "In our tests the cohesive energies of 22 transition metals missed by 0.4 eV per atom on average, and a compound carries its elements' errors in proportion.", "The states at the Fermi level are averaged over about 0.1 eV.", "The formation energy is relative to hcp Y (ferromagnetic in r²SCAN, unlike the real metal; the moments lower that metal by about 40 meV per Y atom), fcc Rh and fcc Al."], "caution": "Some of these results are doubtful; see the notes after them.", "values": {"formation_energy_eV_per_atom": -0.956, "energy_above_hull_meV_per_atom": 0, "cohesive_energy_eV_per_atom": 5.34, "band_gap_eV": 0.0, "states_at_fermi_level_per_eV_per_atom": 0.55, "unenhanced_sommerfeld_coefficient_mJ_per_K2_per_mol_of_atoms": 1.3, "density_g_per_cm3": 6.35, "volume_Å3_per_atom": 19.06, "magnetic_order": "none", "dimensions_of_bonding": 3, "is_polar": false, "nearest_neighbours_Å": {"Rh–Al": 2.57, "Y–Rh": 2.86}, "neighbours": {"Y": "5 Rh (1 at 2.86, 2 at 2.96 and 2 at 3.00 Å), 6 Al at 3.09 to 3.33 Å and 4 Y (2 at 3.58 and 2 at 3.60 Å)", "Rh": "4 Al (1 at 2.57, 2 at 2.63 and 1 at 2.69 Å) and 5 Y (1 at 2.86, 2 at 2.96 and 2 at 3.00 Å)", "Al": "4 Rh (1 at 2.57, 2 at 2.63 and 1 at 2.69 Å), 2 Al at 2.98 Å and 6 Y at 3.09 to 3.33 Å [distorted cuboctahedron]"}, "shortest_distances_of_other_pairs_Å": {"Rh–Rh": 4.0}, "lowest_mixture_of_other_formulas": [{"formula": "Y2Rh2Al3", "space_group": "C2/m", "share_of_atoms": 0.583, "formation_energy_eV_per_atom": -0.9, "structure_is_from": "Alexandria"}, {"formula": "Y2Rh2Al", "space_group": "Immm", "share_of_atoms": 0.417, "formation_energy_eV_per_atom": -0.943, "structure_is_from": "Alexandria"}], "energy_above_that_mixture_meV_per_atom": -38}, "structure": {"cell": {"a": 6.853, "b": 4.214, "c": 7.92}, "sites": [["Y", "4c", 0.0353, 0.25, 0.1802], ["Rh", "4c", 0.2675, 0.25, 0.8802], ["Al", "4c", 0.1366, 0.25, 0.5602]], "relaxed_in": "r²SCAN", "before_relaxation": {"source": "a calculated one from the Alexandria database", "space_group": "Pnma", "cell": {"a": 6.872, "b": 4.267, "c": 7.915}, "sites": [["Y", "4c", 0.0332, 0.25, 0.1811], ["Rh", "4c", 0.2695, 0.25, 0.8822], ["Al", "4c", 0.1406, 0.25, 0.5618]]}}, "notes_on_the_results": {"notes": ["Learned potentials relaxed some other structures of this formula and put them higher, and DFT didn't calculate them, so one may still be lower. Of those with another symmetry than this one, the nearest is in space group P-62m, and is estimated to lie about 35 meV per atom higher.", "The relaxed crystal is itself among the listed phases, one built by analogy with a form of HoRhAl.", "No lower state came from starting with parallel or opposed spins."]}, "run_times": {"relaxation_and_ground_state": ["The learned potential PET-MAD, first guess at the structure, which DFT may not use (12 atoms): 11 s on 4 vCPUs (Intel Xeon).", "r²SCAN single point, 8 runs (12 atoms): from 13 s (54 k-points, spin-polarised) to 33 s (144 k-points, spin-polarised, light settings) on 4 vCPUs (AMD EPYC), summing to 2.7 min.", "r²SCAN single point, 4 runs: from 9 s (12 atoms, 400 k-points) to 22 s (24 atoms, 96 k-points, spin-polarised, light settings) on 16 vCPUs (AMD EPYC), summing to 61 s.", "r²SCAN relaxation, 2 runs (12 atoms): 12 s (168 k-points, 6 steps) and 15 s (400 k-points, 4 steps) on 16 vCPUs (AMD EPYC).", "r²SCAN single point with band energies (12 atoms, 200 k-points, bands at 184 k-points): 9 s on 16 vCPUs (AMD EPYC).", "Together these used 37 vCPU-minutes."]}}